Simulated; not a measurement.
{"formula": "CdNi2Cl6", "space_group": "P-31m", "property": "refractive index and optical absorption", "method": {"name": "r²SCAN+U+rVV10 by independent particles, moved to HSE06's gap, without excitons, local fields, phonons or spin–orbit coupling", "program": "dft", "known_error": "We have no test on magnets, and in our tests on 54 other crystals with direct gaps over 1.2 eV, it missed the refractive index measured below the gap by 3% on average."}, "notes": ["In a magnet one shift for all transitions is crude, and those within an ion's own shell, which colour many such crystals, are missing. Local fields would lower the index and the absorption most for light polarised perpendicular to its layers. In our tests on four layered semiconductors, that index less the one within the layers was 0.2 to 0.6 too high, so a large birefringence may be half the real one, and a small one many times too small or of the wrong sign.", "The onsets share the error of HSE06's gap. In our tests on 44 magnetic insulators of 3d metals, HSE06 missed the measured gap, mostly an edge of absorption, by 0.7 eV on average, and was usually too wide.", "The remaining notes are on the crystal's structure and ground state.", "In our tests on five chlorides and bromides, the gap in r²SCAN with a U was up to 1.5 eV too narrow.", "r²SCAN+U+rVV10 can choose the wrong magnetic order, or give one to a crystal that really has none."], "values": {"refractive_index_at_long_wavelengths": 1.88, "electronic_permittivity": 3.54, "refractive_index_at_589_nm": 1.92, "refractive_index_at_589_nm_by_polarisation": {"across c": 1.94, "along c": 1.87}, "birefringence_at_long_wavelengths": 0.062, "birefringence_at_589_nm": 0.068, "abbe_number": 34, "onset_of_direct_absorption_at_1_per_μm_eV": 4.61, "onset_above_band_gap_eV": 0.13, "onset_of_direct_absorption_at_10_per_μm_eV": 4.84, "direct_absorption_at_589_nm_per_μm": 0, "efficiency_of_an_ideal_solar_cell_0.5_μm_thick_by_direct_absorption_percent": 0.0}, "structure": {"cell": {"a": 6.216, "c": 5.821}, "sites": [["Cd", "1a", 0, 0, 0], ["Ni", "2c", "1/3", "2/3", 0], ["Cl", "6k", 0.3569, 0, 0.2346]], "relaxed_in": "r²SCAN+U+rVV10 (U = 2.4 eV on Ni)", "starting_structure": "a calculated one from the Alexandria database"}, "ground_state": {"method": "r²SCAN+U+rVV10", "program": "dft", "energy_above_hull_meV_per_atom": 18, "magnetic_order": "antiferromagnetic"}, "notes_on_the_results": {"notes": ["Every transition is moved up by 1.09 eV, which makes the least direct gap 4.53 eV, as in HSE06. The band gap in HSE06 is 4.49 eV, and without phonons nothing is absorbed between the two.", "The transition across r²SCAN+U+rVV10's least direct gap is forbidden or nearly so: its Kane energy 2|p|²/m is under 0.01 eV. The first transition at that point whose mean Kane energy is 1 eV or more lies 0.76 eV higher.", "The polarisations' onsets lie close together: their spread, from where one reaches 1 per μm to where all do, is 0.05 eV.", "Up to 12 eV, the mean ε₂, smoothed by 0.1 eV, has 5 peaks, of which the lowest in energy and the most prominent are 2.2 at 5.4 eV, 2.0 at 7.0 eV, 2.4 at 7.5 eV and 5.3 at 9.9 eV."]}, "run_times": {"this_property": ["HSE06 single point with band energies (18 atoms, 18 k-points, bands at 4 k-points, spin-polarised): 88 s on 16 vCPUs (Intel Xeon).", "r²SCAN+U+rVV10 single point with independent-particle optics (18 atoms, 144 k-points, 192 bands, k·p interpolation between the k-points, spin-polarised): 77 s on 16 vCPUs (Intel Xeon).", "r²SCAN+U+rVV10 single point with independent-particle optics (18 atoms, 144 k-points, 1 k-point for the optics, 54 empty bands, spin-polarised): 50 s on 16 vCPUs (Intel Xeon).", "Together these used 57 vCPU-minutes."]}}